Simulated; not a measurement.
{"formula": "RaSb2F12", "space_group": "C2", "property": "one free layer's structure and bands, and the energy to peel it off the crystal", "method": {"name": "r²SCAN+rVV10, with HSE06 for the gap that is marked so", "program": "dft", "known_error": "In our tests its exfoliation energies lay within the wide scatter of measurements for three crystals and 35% under the one measurement for a fourth, the gaps of 11 monolayers were on average a fifth narrower than tunnelling spectra give on a substrate (which itself narrows them), and the ionisation energies of three dichalcogenides were within 0.15 eV of the usual values on a substrate, so that with the narrow gaps their affinities came out 0.4 to 0.6 eV too large, while wide-gap BN's ionisation energy was 1.5 eV too small. Those tests were all without HSE06."}, "notes": ["Here k is in the reciprocal vectors of the layer's cell.", "The layer's other figures leave out spin–orbit coupling.", "The shortest contact between the crystal's layers is F–F.", "The layer was relaxed with about 14 Å of vacuum between its images, keeping its symmetry, and wasn't tested for distortions or unstable vibrations. Its cell is converged to about 0.3% by its stress, with any steps made between relaxations in fixed cells.", "The space group and the ground state are the bulk crystal's, as are the sizes of the errors in the later notes, though their warnings about the method hold for the layer too.", "The remaining notes are on the crystal's structure and ground state.", "Nearly all the compounds of Ra from which the hull is built are copies of like elements' compounds, so a missing competing phase is likelier than usual.", "The gap of a halide in r²SCAN+rVV10 is typically 25 to 35% too narrow, by our tests."], "caution": "Some of these results are doubtful; see the notes after them.", "values": {"exfoliation_energy_meV_per_Å2": 10.6, "exfoliation_energy_meV_per_atom": 17, "layer_band_gap_eV": 6.18, "layer_gap_is_direct": null, "layer_least_direct_gap_eV": 6.19, "layer_least_direct_gap_at": "Γ", "layer_band_gap_hse06_eV": 7.68, "layer_band_gap_with_spin_orbit_eV": 6.18, "layer_ionisation_energy_eV": 11.27, "layer_electron_affinity_eV": 5.09, "layer_magnetic_order": "none", "layer_thickness_between_outermost_nuclei_Å": 8.12, "layer_strain_when_freed_percent": {"least": 0.1, "greatest": 0.3}, "layer_spacing_in_the_crystal_Å": 9.58, "shortest_contact_between_layers_Å": 2.79}, "structure": {"free_layer": {"layer_group_in_its_standard_setting": "c211", "cell": {"a": 5.0, "b": 5.547, "gamma": 116.79}, "columns": ["element", "x", "y", "height_Å"], "atoms": [["Ra", 0.9946, 0.9892, 0.0], ["Sb", 0.587, 0.3908, -2.571], ["Sb", 0.8038, 0.3908, 2.571], ["F", 0.6862, 0.2518, -4.062], ["F", 0.5758, 0.6833, -3.427], ["F", 0.1675, 0.1699, -2.692], ["F", 0.9888, 0.6043, -1.996], ["F", 0.5816, 0.1046, -1.432], ["F", 0.4883, 0.512, -0.887], ["F", 0.0237, 0.512, 0.887], ["F", 0.523, 0.1046, 1.432], ["F", 0.6155, 0.6043, 1.996], ["F", 0.0024, 0.1699, 2.692], ["F", 0.1075, 0.6833, 3.427], ["F", 0.5655, 0.2518, 4.062]], "relaxed_in": "r²SCAN+rVV10"}, "bulk_crystal": {"cell": {"a": 4.987, "b": 9.894, "c": 9.735, "beta": 100.08}, "sites": [["Ra", "2a", 0, 0, 0], ["Sb", "4c", 0.0182, 0.2987, 0.7314], ["F", "4c", 0.0821, 0.4415, 0.1501], ["F", "4c", 0.1491, 0.1529, 0.6426], ["F", "4c", 0.1788, 0.9108, 0.2805], ["F", "4c", 0.2117, 0.3661, 0.4236], ["F", "4c", 0.2378, 0.2385, 0.9073], ["F", "4c", 0.244, 0.691, 0.7912]], "relaxed_in": "r²SCAN+rVV10", "starting_structure": "a guess, made by putting other elements into another crystal's structure, with its cell estimated from like compounds, by learned potentials and a fit to DFT's volumes"}}, "ground_state": {"method": "r²SCAN+rVV10", "program": "dft", "energy_above_hull_meV_per_atom": 0, "magnetic_order": "none"}, "notes_on_the_results": {"notes": ["The layer's gap comes out indirect, with its valence top at k = (0.5, 0) and its conduction bottom at Γ, but by under 0.1 eV, too little for the method to settle.", "In HSE06, by the DFT code, at the same positions and without spin–orbit coupling, the layer's gap is 7.68 eV, direct or nearly so. The crystal's gap in HSE06 is 7.46 eV.", "In the DFT code's r²SCAN+rVV10, the layer's gap is 6.18 eV with spin–orbit coupling and 6.18 eV without.", "The remaining notes are on the crystal's structure and ground state.", "The crystal's relaxation began in space group P1 with 15 atoms in the primitive cell, and ended within 0.03 Å of the higher symmetry of space group C2."]}, "run_times": {"this_property": ["r²SCAN+rVV10 single point, 7 runs (15 atoms): from 10 s to 31 s (both of those: 75 k-points) on 16 vCPUs, summing to 2.5 min.", "r²SCAN+rVV10 single point, 2 runs (15 atoms, cell with vacuum): 75 s (25 k-points) and 80 s (15 k-points) on 4 vCPUs (Intel Xeon).", "r²SCAN+rVV10 relaxation in a fixed cell, 4 runs (15 atoms, 25 k-points, cell with vacuum): from 78 s (4 steps) to 2.0 min (5 steps) on 16 vCPUs (Intel Xeon), summing to 6.0 min.", "r²SCAN+rVV10 single point with band energies, 4 runs (15 atoms, 25 k-points, cell with vacuum): from 25 s (bands at 56 k-points) to 59 s (bands at 33 k-points) on 16 vCPUs, summing to 3.1 min.", "HSE06 single point with band energies (15 atoms, 15 k-points, bands at 3 k-points, cell with vacuum): 36 s on 32 vCPUs (Intel Xeon).", "HSE06 single point with band energies (15 atoms, 24 k-points, bands at 3 k-points): 35 s on 16 vCPUs (Intel Xeon).", "r²SCAN+rVV10+SOC single point with band energies (15 atoms, 15 k-points, bands at 12 k-points, cell with vacuum): 41 s on 16 vCPUs (AMD EPYC).", "Together these used 3.9 vCPU-hours."]}}